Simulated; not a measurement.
{"formula": "Sb2S3", "space_group": "Pnma", "property": "point defect", "of": {"defect": "F on S's site", "site": ["S", "4c", 0.376, 0.25, 0.5608]}, "method": {"name": "HSE06 supercell at one k-point, with the atoms relaxed from where r²SCAN+rVV10 left them after a search in PBEsol, and corrected for its size, with r²SCAN+rVV10's changes of energy in a larger supercell of 120 atoms", "program": "VASP 6.6.1, with our DFT code for the band gap and the permittivities, and pydefect 0.10.1 for the correction", "known_error": "Twenty donors' levels were 0.13 eV from measured ones on average, but the eight deeper than 0.1 eV were 0.3 off and the worst 1.2; those tests had no larger supercell and no relaxation in the hybrid."}, "notes": ["Charges from +1 to −1 were calculated, in a supercell of 60 atoms whose images lie 11.2 Å apart. There, at one mean-value k-point, away from Γ, VASP relaxed 29 defect structures with PBEsol, and then, with r²SCAN+rVV10, the best at each charge that the defect held. A relaxation stops, often at its first step in the second functional, once it is predicted to gain under 4 meV more in the first or 8 meV in the second, and that gain is counted. One that runs out of steps may have up to 50 meV left. The size correction (after Kumagai and Oba) uses a static permittivity of 11 to 123 by axis. Each of three sites of S had its own search through the charges. The numbers here are for the site S3, on which the defect costs least in r²SCAN+rVV10, to within 0.05 eV, at a charge of −1.", "Only the nearest neighbours are listed, so longer bonds may be left out. An element's sites are numbered in the order in which the structure lists them.", "The remaining notes are on the crystal's structure and ground state.", "The gap in r²SCAN+rVV10 is typically 20 to 30% too narrow, by our tests."], "caution": "The crystal's structure or ground state is in some doubt; see the notes after the results.", "values": {"host_band_gap_eV": 1.81, "stable_charges": [1, -1], "further_charges_may_be_stable": true, "transition_levels": [{"charges": "+1/-1", "above_valence_band_eV": 1.48, "below_conduction_band_eV": 0.33}]}, "structure": {"cell": {"a": 11.479, "b": 3.842, "c": 11.215}, "sites": [["Sb", "4c", 0.0289, 0.25, 0.1732], ["Sb", "4c", 0.3526, 0.25, 0.965], ["S", "4c", 0.0496, 0.25, 0.6223], ["S", "4c", 0.2045, 0.25, 0.3091], ["S", "4c", 0.376, 0.25, 0.5608]], "relaxed_in": "r²SCAN+rVV10", "starting_structure": "a calculated one from the Materials Project"}, "ground_state": {"method": "r²SCAN+rVV10", "program": "our DFT code", "energy_above_hull_meV_per_atom": 0, "magnetic_order": "none"}, "notes_on_the_results": {"notes": ["VASP then relaxed the perfect cell and three of the defect's structures in HSE06, on the same lattice but without dispersion forces. The perfect cell's atoms moved by up to 0.05 Å, which gained 0.25 eV, and the defect's structures were given the same moves beforehand. The valence-band top is the perfect cell's highest level, moved by r²SCAN's step from its k-point to the true top. The gap of 1.81 eV is HSE06's by our DFT code on r²SCAN's structure, less the 0.01 eV by which relaxing narrowed it at the cell's k-point. These values leave out spin–orbit coupling, which narrows the ground state's gap by 0.05 eV.", "With r²SCAN+rVV10, VASP also relaxed the states that are stable or nearly so in a larger supercell, of 120 atoms whose images lie 16.0 Å apart, and corrected them likewise. That changed their energies by −0.16 eV at +1, −0.03 eV at 0 and −0.01 eV at −1. HSE06 wasn't run in that cell, and its energies at those charges are given the same changes.", "At a charge of +1 the larger supercell lowered the energy by 0.13 eV against the nearest other charges', so the first one was relaxed again with r²SCAN+rVV10, from HSE06's structure. It ended 0.16 eV lower than before, in much the same form as the larger cell's. HSE06's own relaxation has already reached that form, so its energy at that charge is given a change of −0.03 eV instead, which is that of the nearest other charges.", "As the Fermi level rises through the gap, the defect's charge goes from +1 to −1. (+1/−1) lies 1.48 eV above the valence-band top and 0.33 eV below the conduction-band bottom. It takes more than one electron at once, but there the charge 0 lies 0.09 eV higher, so near that a negative U isn't shown.", "Counting from the valence-band top, the study from r²SCAN+rVV10's energies, in HSE06's gap of 1.82 eV on r²SCAN's structure, has (+1/−1) at 1.33 eV.", "At a charge of +1, it has 1 Sb at 1.98 Å, where S had 2 Sb at 2.52 Å, and lies 0.6 Å off the site. At a charge of −1, it has 1 Sb at 2.01 Å, where S had 2 Sb at 2.52 Å, and lies 1.1 Å off the site, and one Sb atom has moved 0.8 Å towards the defect's site.", "The defect's own relaxation in HSE06 gained 0.28 eV at +1, 0.03 eV at 0 and 0.08 eV at −1.", "The following capture's numbers are only for information, and aren't settled, since one of its two states isn't counted as stable. At a charge of −1 the defect can capture a hole from the valence-band top, which frees 1.39 eV. The atoms then move, by 11.7 amu^½ Å in mass-weighted distance, and give 0.98 eV to phonons, so the emission peaks at 0.41 eV. Of that relaxation, 0.12 eV is the correction for the cell's size, mostly for the ions' polarisation beyond it. The motion and its forces are only those within the cell. By the forces that set off that motion, the phonons' mean energy is 13 meV, and so the Huang–Rhys factor is 77. That makes the band 0.26 eV wide at half its height in the cold, and 0.54 eV at 300 K. The two states' parabolas cross 0.04 eV up, which is the classical barrier to capture without light. Any error in HSE06's gap passes into these energies. This capture is at the level (0/−1), 1.39 eV above the valence-band top and 0.42 eV below the conduction-band bottom. That isn't among the levels above, since the state at a charge of 0 misses being stable by 0.09 eV where it comes nearest. In that state, with one unpaired electron and 66% of the atoms' spin on one Sb, it has 1 Sb at 1.98 Å, where S had 2 Sb at 2.52 Å, and lies 0.9 Å off the site.", "The levels on the other sites are only for information, and are from r²SCAN+rVV10's energies in the first supercell, counted from HSE06's valence-band top. On S2 it costs 0.14 eV less in mid-gap, and has (+1/−1) at 1.55 eV. On S1 it costs 0.18 eV less in mid-gap, and has (+1/−1) at 1.39 eV.", "The remaining notes are on the crystal's structure and ground state.", "The crystal's relaxation began in space group Pmn2_1 with 20 atoms in the primitive cell, and ended within 0.03 Å of the higher symmetry of space group Pnma.", "Only estimates put some other structures of this formula higher, so one may still be lower. They rest partly on a stored DFT result in ABINIT's r²SCAN, shifted by a fit to the scale of our DFT code's r²SCAN+rVV10, and partly on a structure that a learned potential relaxed, and DFT didn't."]}, "run_times": {"this_property": ["Our DFT code, r²SCAN single point, 2 runs (20 atoms): 13 s (20 k-points) and 20 s (90 k-points) on 4 vCPUs (AMD EPYC).", "Our DFT code, r²SCAN single point with band energies (20 atoms, 20 k-points, bands at 59 k-points): 11 s on 16 vCPUs (AMD EPYC).", "Our DFT code, r²SCAN single point with band energies, 5 runs (20 atoms): from 13 s (20 k-points, bands at 4 k-points) to 18 s (48 k-points, bands at 4 k-points) on 4 vCPUs (AMD EPYC), summing to 80 s.", "Our DFT code, HSE06 single point with band energies (20 atoms, 32 k-points, bands at 2 k-points): 1.9 min on 32 vCPUs (AMD EPYC).", "Our DFT code, r²SCAN DFPT Γ-point phonons, permittivity and Born charges with their ground state (20 atoms, 32 k-points, 32-point k-mesh for the density and further k-points of its own for the field's response): 2.4 min on 16 vCPUs (AMD EPYC).", "Our DFT code, r²SCAN DFPT Γ-point phonons with their ground state (20 atoms, 126 k-points): 2.1 min on 16 vCPUs (AMD EPYC).", "pydefect, finite-size charge corrections, 39 runs: 2 to 4 s each on 4 vCPUs (AMD EPYC), summing to 99 s.", "Its runs, timed or not, include those on the perfect crystal, and the semilocal search for the defect's structures."]}}